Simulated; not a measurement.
{"formula": "Cu2RhF6", "space_group": "Pnnm", "property": "electric field gradients and quadrupole couplings", "method": {"name": "r²SCAN+U (U = 3 eV on Cu)", "program": "dft", "known_error": "In our tests on 74 crystals, none a known magnet or with a U, 83 quadrupole couplings lay typically 10% from the measured ones, but small ones can be far off, and in four salts with nearly degenerate d orbitals Fe's Mössbauer splittings were mostly 1.6 to 3 times too large."}, "notes": ["The gradients are for atoms at rest. Vzz is the tensor's principal value of largest size. A coupling is the size of eQVzz/h, for the isotope's tabulated quadrupole moment Q (Stone, IAEA, INDC(NDS)-0833, 2021). A site's number counts its element's sites in the structure's order.", "The gradients are those of the magnetic state, whose order, uneven filling of the orbitals or slight distortion can give a site a gradient or an asymmetry that the structure's symmetry forbids. Where it makes a site's atoms differ, the largest is given. An NQR line leaves out the hyperfine field of that order, which would split it.", "The remaining notes are on the crystal's structure and ground state.", "r²SCAN+U can choose the wrong magnetic order, or give one to a crystal that really has none."], "caution": "Some of these results are doubtful; see the notes after them.", "values": {"sites": {"Cu": {"Vzz_1e21_V_per_m2": -11.2, "asymmetry": 0.1, "Vzz_axis": "at 86° to its shortest bond (to F)", "isotope": "63Cu", "quadrupole_coupling_size_MHz": 59.3, "highest_NQR_line_MHz": 29.7}, "Rh": {"Vzz_1e21_V_per_m2": 4.36, "asymmetry": 0.73}, "F1": {"Vzz_1e21_V_per_m2": 10.4, "asymmetry": 0.91}, "F2": {"Vzz_1e21_V_per_m2": 14.2, "asymmetry": 0.66}}}, "structure": {"cell": {"a": 4.699, "b": 5.628, "c": 8.721}, "sites": [["Cu", "4e", 0, 0, 0.1855], ["Rh", "2c", 0, 0.5, 0], ["F", "4g", 0.1788, 0.1777, 0], ["F", "8h", 0.2427, 0.6457, 0.1619]], "relaxed_in": "r²SCAN+U (U = 3 eV on Cu)", "starting_structure": "a calculated one from the Alexandria database"}, "ground_state": {"method": "r²SCAN+U", "program": "dft", "energy_above_hull_meV_per_atom": 106, "magnetic_order": "ferromagnetic", "kind_of_order_is_decided_in_this_method": false}, "notes_on_the_results": {"notes": ["Among the atoms of Cu, Vzz lies along 2 different directions.", "By Löwdin's projections, Cu's d orbitals hold 9.52 electrons, and dxy + dx²−y² − (dxz + dyz)/2 − dz² is −0.42, with z along the axis of Vzz. These counts move charge from anions to cations, so they compare only between sites with like neighbours, and to about 0.03 electron. A positive imbalance makes Vzz more positive, but uneven p orbitals, which aren't counted, often outweigh it.", "At Rh, F1 and F2, a coarser mesh of k-points may change the gradient by up to a quarter, or by 0.04 × 10²¹ V/m² where it is small.", "Where the asymmetry is near 1, Vzz's sign and axis say little.", "The remaining notes are on the crystal's structure and ground state.", "The magnetic order is undecided, since the lowest states are too close to rank with confidence.", "The electrons with a U may settle in several states, and this is the lowest that a search found in this cell.", "The crystal comes out as a metal with its U, which suits insulators: a U favours moments, and an order of charges or orbitals that would open a gap can be missed."]}, "run_times": {"this_property": ["r²SCAN+U single point with electric field gradients, 2 runs (18 atoms, spin-polarised): 39 s (384 k-points) and 70 s (800 k-points) on 16 vCPUs (AMD EPYC).", "r²SCAN+U single point (18 atoms, 384 k-points, spin-polarised): 50 s on 16 vCPUs (AMD EPYC).", "Together these used 42 vCPU-minutes."]}}